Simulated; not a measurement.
{"property": "capture of carriers at a defect's level", "host": "rutile GeO₂", "formula": "GeO2", "space_group": "P4_2/mnm", "defect": "vanadium (V, which isn't a vacancy) on a site of Ge", "symbol": "V_Ge", "level": "(0/-1)", "series": ["Capture at the levels of V_Ge in rutile GeO₂", "Capture at the (0/-1) level of V_Ge in rutile GeO₂, alone and with a neighbouring defect", "Capture at the (0/-1) level of defects on a site of Ge in rutile GeO₂", "Capture at the (0/-1) level of V on a cation's site, in several hosts"], "method": "Every value is calculated by DFT, and not measured, in our plane-wave PAW DFT code. Each is under its method's name: the screened hybrid HSE06; DD-r²SCAN, which is r²SCAN with a share of 1/ε∞ = 0.249 of unscreened exact exchange; the middle-range hybrid HISS; or plain r²SCAN, whose gap is too narrow. The cell has 144 sites, on r²SCAN's lattice, with one mean-value k-point and smooth cutoffs centred on 510 eV (HSE06 and HISS) and 540 eV (DD-r²SCAN and r²SCAN). Each charge's start came from a search of many sites, shapes and spins in r²SCAN and HSE06. HSE06 relaxed those starts. To find two states that a downhill path joins, one charge's structure is then given the other charge and relaxed. Each method relaxed both states at those spins, and followed each along the line through the minima, with closed shells kept unpolarised. Lower electronic states were searched for at both minima's structures, and not at the other points. The points take a looser SCF tolerance than the default, which moved a test's energy by under 0.2 meV. Where the carrier leaves its orbital on the defect, the difference of the two curves is extended as a straight line. Levels have Kumagai and Oba's correction (Phys. Rev. B 89, 195205), and count from that method's own band edges. The ions beyond the cell are added, as a second vibration that a point charge displaces, to the relaxation energies, Huang–Rhys factors, light, barriers and cross-sections. Cross-sections follow Alkauskas, Yan and Van de Walle (Phys. Rev. B 90, 075202), on each method's anharmonic curves. All take HSE06's electron–phonon coupling with the bands within 26 meV of the edge, uncorrected for the cell's charge, and a point charge's Sommerfeld factor at HSE06's harmonic mean mass. That analysis is by our own code. There is no spin–orbit coupling, dispersion term, vibrational entropy or narrowing of the gap by vibrations.", "lab_check": {"result": "This kind missed most of the marks that were set before it was compared with measurements. Only its levels passed. The figures are HSE06's, mostly for Si, Ge and GaN, and no gate oxide or silicon nitride was checked.", "levels": "Passed in HSE06 and DD-r²SCAN, and missed in the other two. 55 of 57 were found, and missed by 0.13 eV on average (10% of the gap), and by up to 0.67. DD-r²SCAN's missed by 0.13, HISS's by 0.18 and r²SCAN's by 0.28. Differences within a host missed by 0.14 eV, which is 90% of their mean size, though those over 0.2 eV had the right sign in 93% of pairs. The only three in oxides (Ga₂O₃ and ZnO) were all about 0.4 eV too shallow (34 to 71% of their depth). HSE06's gaps of GaN and AlN are 8% too narrow, and the other hybrids' 5 to 16% too wide. Oxides' gaps may be further off.", "relaxation_energies": "Missed. 20 were too large by 0.17 eV on average (53% of the measured mean), as an offset and not a factor, and the other hybrids' were larger still. In GaN about 0.07 eV of that comes from how the measured ones are defined. Changes within a host were good to 28%, and those over 0.1 eV had the right sign in 96% of pairs. Ten phonon energies were 37% too low, largely as they leave out the ions beyond the cell.", "light": "Missed. All 16 energies were too low, by 0.45 eV on average (17%; DD-r²SCAN's missed by 12% and HISS's by 11%) and by up to 1.3 in ZnO, though changes over 0.2 eV within a host all had the right sign. Ten widths in GaN were within 11% on average, but their order was unreliable.", "cross_sections": "Missed badly. 30 of 44 got a value. The 16 that release under three times their relaxation energy were off by a median factor of 10, and by up to 10⁵. The other 14 were off by a median factor of about 6,000, and by up to 10¹⁰ or more, nearly all too low, as were all 7 at attractive centres.", "barriers": "Missed. The cross-sections' own had a value for only 11, which missed by 0.02 eV on average, or as much as their size. Of the 16 classical barriers on the curves, 8 were under 0.1 eV, and the rest were 0.12 to 2.3 eV. So a high barrier or a small cross-section here doesn't show that the real capture is slow."}, "known_error": "A random sample, of 69 levels of 25 defects, was repeated in HSE06 in a cell about twice as large, at one k-point. In gaps over 2 eV the levels moved by 0.3% of the gap on average, the relaxation energies by 1.5% of their mean and the barriers by 5% of theirs. In narrower gaps those were 1.3%, 7% and 27%, the last mostly in a few cases. Cross-sections typically moved under twofold, but at worst by over 10⁵ (in Ge). By the later, fuller set of those repeats, about one in nine distances between the minima, and one in seven Huang–Rhys factors, moved by 10% or more. Searching 26 crossings in all coordinates changed their barriers by about 20% of their mean, and lowered 5 by over 0.1 eV. In a small cell, VASP's HSE06 repeated 172 sums of the two relaxation energies to 0.3% of their mean in the wider gaps, and to 0.5% in the narrower. In one more it ended in another electronic state, and was 55% higher. A barrier that rests on an extended curve is rough. Searching 47 defects again, with three times the random moves, found a state that was over 0.1 eV lower at 5 of their 154 stable charges (3%), all in oxides.", "definitions": "Q is the mass-weighted distance along the straight line from the higher charge's minimum (x = 0) to the lower's (x = 1). A charge's relaxation energy is its energy at the other's structure above its own minimum. Its phonon energy is from the cell's curvature along Q about that minimum, and its Huang–Rhys factor counts the phonons in its relaxation. A barrier on the curves is the least classical energy at which the two states meet, with the carrier at its band's edge. Tunnelling or a crossing off the line can make a real activation energy far lower, and a repulsive centre's field adds to it. Marcus's is (released − λ)²/4λ, for the mean relaxation energy λ, where the two are within twofold. A capture is inverted if it releases more than the final charge's relaxation energy. Light's energies are vertical ones, between the level and that band's edge. They're given where they lie in the gap and both charges keep the carrier on the defect, and don't show that it glows. A width is at half height, for a Gaussian. It takes one vibration along the line for all those in the cell, and so is narrower than they would give wherever soft and stiff ones both take part. A cross-section is for direct capture by many phonons alone, into one final structure, and is the coefficient over √(3kT/m), with the density-of-states mass. It leaves out capture through excited or hydrogen-like states, other vibrations, Auger capture and light, so a real one can be far larger. The carrier is taken to be in its band, though many oxides trap holes by themselves. A host's atom between the sites, with an empty site beside it, has sometimes just swung aside by about 1 Å, with its bonds whole. A small v is a vacancy.", "band_gap_eV": {"HSE06": 3.77, "DD-r²SCAN": 5.0, "HISS": 5.04, "r²SCAN": 2.5}, "level_above_valence_band_eV": {"HSE06": 2.68, "DD-r²SCAN": 2.96, "HISS": 2.86, "r²SCAN": 2.18}, "distance_between_the_minima_u½Å": {"HSE06": 0.87, "DD-r²SCAN": 0.9, "HISS": 0.92, "r²SCAN": 0.82}, "longest_move_of_an_atom_Å": {"HSE06": 0.06, "DD-r²SCAN": 0.07, "HISS": 0.07, "r²SCAN": 0.06}, "part_of_each_relaxation_energy_from_ions_beyond_the_cell_eV": 0.32, "states": [{"charge": 0, "net_spin_μB": 1, "structure_in_HSE06": "One V lies on a 6-fold site of Ge, with 6 O at 1.90 to 1.92 Å.", "relaxation_energy_eV": {"HSE06": 0.89, "DD-r²SCAN": 0.94, "HISS": 0.98, "r²SCAN": 0.79}, "phonon_energy_meV": {"HSE06": 80, "DD-r²SCAN": 81, "HISS": 82, "r²SCAN": 77}, "Huang_Rhys_factor": {"HSE06": 11.0, "DD-r²SCAN": 11.0, "HISS": 12.0, "r²SCAN": 9.7}}, {"charge": -1, "net_spin_μB": 2, "structure_in_HSE06": "One V lies on a 6-fold site of Ge, with 6 O at 1.97 Å.", "relaxation_energy_eV": {"HSE06": 0.89, "DD-r²SCAN": 0.95, "HISS": 0.99, "r²SCAN": 0.79}, "phonon_energy_meV": {"HSE06": 79, "DD-r²SCAN": 80, "HISS": 81, "r²SCAN": 76}, "Huang_Rhys_factor": {"HSE06": 11.0, "DD-r²SCAN": 11.0, "HISS": 12.0, "r²SCAN": 9.6}}], "electron_capture": {"reaction": "V_Ge(0) + e⁻ → V_Ge(-1)", "centre": "neutral", "energy_released_eV": {"HSE06": 1.09, "DD-r²SCAN": 2.04, "HISS": 2.17, "r²SCAN": 0.32}, "barrier_on_the_curves_eV": {"HSE06": 0.01, "r²SCAN": 0.07}, "Marcus's_barrier_eV": {"HSE06": 0.01, "DD-r²SCAN": 0.32, "HISS": 0.36, "r²SCAN": 0.07}, "emitted_light_eV": {"HSE06": 0.2, "DD-r²SCAN": 1.09, "HISS": 1.18}, "its_width_at_0_K_eV": {"DD-r²SCAN": 0.66, "HISS": 0.68}, "absorbed_light_that_frees_the_carrier_eV": {"HSE06": 1.98, "DD-r²SCAN": 2.98, "HISS": 3.16, "r²SCAN": 1.11}, "doubts_on_the_cross_section": "The coupling along the line is very weak, as it is where symmetry forbids it, so other vibrations, or a band just past the edge, may carry the capture.", "direct_multiphonon_cross_section_at_300_K_cm²": {"HSE06": 1e-20, "DD-r²SCAN": 9.9e-23, "HISS": 5.8e-23, "r²SCAN": 1.2e-21}, "its_range_among_the_hybrids_in_decades": 2.2, "in_HSE06": {"coupling_eV_per_u½Å": 0.0001, "coupling_taken_at": "V_Ge(-1)", "Sommerfeld_factor_at_300_K": 1.0, "coefficient_at_300_K_cm³_per_s": 2.3e-13, "cross_section_cm²": {"150 K": 1.5e-20, "450 K": 8.3e-21}, "its_activation_energy_near_300_K_eV": -0.01}}, "hole_capture": {"reaction": "V_Ge(-1) + h⁺ → V_Ge(0)", "centre": "attractive", "energy_released_eV": {"HSE06": 2.68, "DD-r²SCAN": 2.96, "HISS": 2.86, "r²SCAN": 2.18}, "Marcus's_barrier_eV": {"HSE06": 0.9, "DD-r²SCAN": 1.08, "HISS": 0.89, "r²SCAN": 0.61}, "emitted_light_eV": {"HSE06": 1.79, "DD-r²SCAN": 2.02, "HISS": 1.88, "r²SCAN": 1.39}, "its_width_at_0_K_eV": {"HSE06": 0.64, "DD-r²SCAN": 0.66, "HISS": 0.67, "r²SCAN": 0.6}, "absorbed_light_that_frees_the_carrier_eV": {"HSE06": 3.57, "DD-r²SCAN": 3.91, "HISS": 3.85}, "doubts_on_the_cross_section": "In HSE06 the capture releases over three times its relaxation energy, where one vibration gives far too little, and other routes usually take over. The coupling along the line is very weak, as it is where symmetry forbids it, so other vibrations, or a band just past the edge, may carry the capture. An attractive centre often captures much faster through its hydrogen-like states.", "direct_multiphonon_cross_section_at_300_K_cm²": {"HSE06": "under 1e-24", "DD-r²SCAN": "under 1e-24", "HISS": "under 1e-24", "r²SCAN": 1.5e-24}, "in_HSE06": {"coupling_eV_per_u½Å": 0.0, "coupling_taken_at": "V_Ge(0)", "Sommerfeld_factor_at_300_K": 14.0}}, "agreement_between_methods": {"the_level_lies": {"in the gap's upper half": "HSE06, DD-r²SCAN, HISS and r²SCAN"}, "the_lower_barrier_on_the_curves_is": {"the electron's": "HSE06, DD-r²SCAN, HISS and r²SCAN"}, "the_electron's_capture_is": {"inverted": "HSE06, DD-r²SCAN and HISS", "not inverted": "r²SCAN"}, "the_hole's_capture_is": {"inverted": "HSE06, DD-r²SCAN, HISS and r²SCAN"}, "range_of_λ_among_the_hybrids_as_percent_of_its_mean": 10}, "atoms_in_HSE06": {"orbital_that_takes_the_carrier": "By Löwdin's projections at x = 0.5 and one k-point, which can make like atoms differ, it has 78% on V1 (mostly d), and 0% on the half of the atoms that is furthest from the defect.", "bonds_and_near_distances_that_change_most_Å_from_0_to_-1": ["O1–V1 1.904 → 1.968", "O3–V1 1.904 → 1.968", "O4–V1 1.904 → 1.967", "O2–V1 1.904 → 1.967", "Ge2–O3 1.903 → 1.849", "Ge1–O1 1.903 → 1.849"], "columns": "atom | place at x = 0, in Å from the defect's middle | move to x = 1, in Å | moments at x = 0 and 1, in μB | Bader charges likewise", "nearest_atoms": ["V1 | 0.00 0.00 0.00 | 0.00 0.00 0.00 | 0.95 1.76 | 2.33 2.03", "O1 | -0.86 -0.86 -1.47 | -0.02 -0.02 -0.06 | 0.00 0.03 | -1.26 -1.32", "O2 | 0.86 0.86 -1.47 | 0.02 0.02 -0.06 | 0.00 0.03 | -1.26 -1.32", "O3 | -0.86 -0.86 1.47 | -0.02 -0.02 0.06 | 0.00 0.03 | -1.26 -1.32", "O4 | 0.86 0.86 1.47 | 0.02 0.02 0.06 | 0.00 0.03 | -1.26 -1.32", "O5 | 1.35 -1.35 0.00 | 0.04 -0.04 0.00 | -0.01 0.01 | -1.27 -1.30", "O6 | -1.35 1.35 0.00 | -0.04 0.04 0.00 | -0.01 0.01 | -1.27 -1.30", "Ge1 | -2.21 -2.20 -1.44 | 0.02 0.02 -0.01 | 0.00 0.01 | 2.63 2.63", "Ge2 | -2.21 -2.20 1.44 | 0.02 0.02 0.01 | 0.00 0.01 | 2.63 2.63"]}, "curves_in_HSE06": {"columns": "x | Q in u½Å | the cell's energy in eV above its own minimum, of V_Ge(0) | of V_Ge(-1). Brackets mark a point that the curve leaves out, as one charge's electrons are changing their state there or before it, and a dash one that wasn't obtained.", "points": ["-2.07 | -1.80 | 2.606 | –", "-1.53 | -1.33 | 1.405 | (3.200)", "-1.01 | -0.88 | 0.605 | 2.303", "-0.49 | -0.43 | 0.143 | 1.268", "0.00 | 0.00 | 0.000 | 0.566", "0.25 | 0.22 | 0.036 | 0.318", "0.50 | 0.44 | 0.143 | 0.141", "0.75 | 0.65 | 0.320 | 0.035", "1.00 | 0.87 | 0.566 | 0.000", "1.50 | 1.30 | 1.258 | 0.139", "2.04 | 1.77 | 2.297 | 0.598", "2.59 | 2.25 | 3.669 | 1.399", "3.16 | 2.76 | 5.436 | 2.599"]}, "host_crystal": {"primitive_cell_Å": ["0.0000 0.0000 2.8701", "4.4116 0.0000 0.0000", "0.0000 4.4116 0.0000"], "supercell_matrix": [[3, 0, 2], [-3, 2, 0], [-3, 0, 2]], "nearest_image_Å": 12.3, "means_over_directions_in_r²SCAN": {"optical_permittivity": 4.02, "static_permittivity": 13.1, "mean_longitudinal_optical_phonon_meV": 91}, "masses_of_one_band_and_valley_in_HSE06": {"electron": {"density_of_states": 0.27, "harmonic_mean": 0.27}, "hole": {"density_of_states": 1.3, "harmonic_mean": 1.3}}}, "run_times": ["HSE06 relaxation and search for lower electronic states in our DFT code, 3 runs (144 atoms): 25 to 36 s each on one H100.", "HSE06 in our DFT code: both charges' relaxations, the points of both curves, and the searches for lower electronic states (144 atoms): 191 s on one H100.", "HSE06 relaxation of the perfect supercell, and band edges in the primitive cell, in our DFT code (144 atoms): 15 s on one H100.", "HSE06 electron–phonon couplings with the band edges in our DFT code (144 atoms): 143 s on one H100.", "DD-r²SCAN in our DFT code: both charges' relaxations, the points of both curves, and the searches for lower electronic states (144 atoms): 268 s on one H100.", "DD-r²SCAN relaxation of the perfect supercell, and band edges in the primitive cell, in our DFT code (144 atoms): 16 s on one H100.", "HISS in our DFT code: both charges' relaxations, the points of both curves, and the searches for lower electronic states (144 atoms): 272 s on one H100.", "HISS relaxation of the perfect supercell, and band edges in the primitive cell, in our DFT code (144 atoms): 26 s on one H100.", "r²SCAN in our DFT code: both charges' relaxations, the points of both curves, and the searches for lower electronic states (144 atoms): 862 s on 32 vCPUs (Intel Xeon 6975P-C).", "r²SCAN relaxation of the perfect supercell, and band edges in the primitive cell, in our DFT code (144 atoms): 33 s on 32 vCPUs (Intel Xeon)."]}